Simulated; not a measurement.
{"film": "MoSi2", "face": "tetragonal MoSi₂(112)", "precursor": "MoH2Cp2", "co_reactants": ["SiH3CH3"], "abbreviations": {"CpH": "cyclopentadiene, C5H6", "Cp": "cyclopentadienyl, C5H5"}, "about": "A calculated cycle of thermal atomic layer deposition (ALD), in growth on one face of the film itself, so it says nothing of nucleation on another material. Its values are calculated, and use a measurement only where they say so. The precursor and the process may never have been tried, and volatility wasn't calculated. * marks an adsorbed species, (g) a gas and (s) a solid. Formulas show which atoms are joined, and no multiple bonds.", "caveat": "In rev-vdW-DF2's tests of this slab with Cl, CO and an adatom, a finer k-mesh than the energies' moved an energy of adsorption by up to 0.02 eV (1.8%), a wider cell (where the site was the same) by 0.03 eV (2.3%), and more held layers by 0.09 eV (7.4%), where the percentages are of those energies' mean size. Its outer atoms shift off their symmetric places, in patterns that lie within 0.02 eV a cell of one another. The film is taken to be this form of the crystal, though it may grow in another, or be amorphous.", "series": ["Thermal ALD on tetragonal MoSi₂(112) with SiH3CH3, in which the metal's precursor changes", "Thermal ALD on tetragonal MoSi₂(112) from MoH2Cp2, in which the co-reactant changes", "Thermal ALD from MoH2Cp2 and SiH3CH3, in which the film or its face changes"], "conditions": "MoH2Cp2 at 10 Pa for 2 s, then SiH3CH3 at 100 Pa for 10 s, each followed by 5 s in vacuum.", "method": {"slab": "The slab was cut from the crystal at rev-vdW-DF2's lattice (a = 3.215, c = 7.867 Å), and is 8.3 Å thick, with its lowest 57% of atoms held and Si outermost. In rev-vdW-DF2 it had the lowest surface energy of 19 endings of 9 low-index faces that aren't polar, each in its smallest cell, at chemical potentials midway between those of the film's equilibria with its two neighbouring solids.", "dft": "Plane-wave PAW DFT in our DFT code. Each adsorbed fragment and each step was calculated alone on a slab about 11 to 14 Å wide. Learned potentials proposed poses and paths, and rev-vdW-DF2 gave the structures and the adsorbates' harmonic vibrations. r²SCAN+rVV10, optB88-vdW and RPBE are single points on those. optB88-vdW is close kin to rev-vdW-DF2, so their agreement shows little. RPBE has no dispersion, and can leave a molecule unbound on those structures, which acts as a false barrier to its landing, so its kinetics means little for bulky precursors.", "network": "The steps were listed by rule: the loss of each ligand, the scissions of small fragments, chosen transfers of H and of ligands, and the ways to volatile products. A step outside that list may be faster. A metal complex or silane that any of our cycles doses is taken only in the pose in which it lands, even where a step makes it on the face. Some have a form that is lower by 0.2 to about 2 eV, so such a step can be far too slow. A larger ligand breaks down only by the one or two routes that a rough search with the learned potential PET-MAD found easiest, and takes H in one order. That choice matters: for one Ru precursor, adding other cycles' carbon fragments cut the growth 7 to 600 times, and the precursor's own deposition thousands of times.", "rates": "Harmonic transition-state theory, on the adsorbates' own modes less a saddle's lowest, with those under 50 cm⁻¹ raised to that, and ideal gases with their full entropy. There's no tunnelling, and equivalent paths count once. Diffusion and a molecule's landing in its adsorbed state are assumed to have no barrier. An atom joins or leaves a solid, with no barrier, as a bare adatom. On a flat face a lone one usually lies well above the solid, so the last ligand may leave more easily at a real step or island. A metal atom can also do so with one of the face's O, as at a kink, and in a further run with one halogen. Either can give etching, which may or may not be real. Where DFT's layers of a compound film's own elements, or of Al or Zn, gather into islands, atoms also pass straight between those and the solids, which can speed etching as well as growth, though a step's values are a lone adatom's. Other atoms first have to leave theirs.", "simulation": "Our own mean-field rate equations, with 15 sites a nm² and nothing fitted to measurements, ran from the clean face for up to 100 cycles. Residues can go on building up for thousands, so even a growth that isn't marked as still changing may later fall, or stop. By-products never return, one with a metal, Si or B but no C or H leaves no faster than its vapour pressure in that functional allows (where it isn't also a reactant, and the calculated solids and 100 Pa of O2 can make it up; RPBE's is often many powers of ten above the others', and can give false etching), and the face keeps its structure. In a cycle, residues stay on top and block the face, and a solid that their chemical potentials favour is only noted. The precursor was also run by itself, on the steps that all its cycles on this face share, and once more with its metal's carbides, nitrides, oxides and phosphides free to grow and one atomic layer of the film within reach. Any carbon of its own can also become graphite, with no barrier, in a third such run, and in no other. In those three its own O, and its N except on a nitride, are crowded as its other fragments are. No other solid has a surface of its own, so the model can miss the growth of an oxide that ends a real window. The cycles ended sooner only where they repeated exactly, or were very slow to integrate. Any others are marked as still changing if their deposit varied by over 5% plus 0.005 atoms a nm² in the last 30, unless they swing. A swing's mean can depend on the time steps. The metal and each calculated compound of the film's two elements can grow, with no barrier to nucleation or to mixing, though a bare metal atom reaches a compound only through its pure solid, and one atomic layer of the earlier film can react in each cycle, or in the whole of a reactant's run by itself. Many windows rest on that depth. Si or B that nothing takes up stays adsorbed, so its dose limits itself by assumption. Bare foreign adatoms that are under 1e-20 a site name no solid, unless the face also holds islands of them, or bare carbon chains.", "crowding": "A fragment's binding weakens as in DFT's layers of it, or of one with the same two or more atoms other than H, and steeply beyond the densest, which a small cell can make too sharp for a large ligand. Any other, and NH3, is raised by the layer's spreading pressure times its van der Waals footprint, and if it's volatile by at most its binding. Any attraction in DFT's layers is left out, unless single atoms gather into islands. A gas with a calculated vapour pressure counts as volatile above 1e-4 Pa, a sharp switch that can itself start or stop the growth. Only this cycle's own layers lend their curves, so another cycle on this face may crowd the same fragment differently. A molecule that may lie on top of the layer takes almost no room, so one that evaporates slowly can pile up past a layer. A metal complex's saddle is raised as its reactants are, and any other by the mean of its two sides. There are no hydrogen bonds between unlike species, so NH3 and H2O are hindered too much. In 5678 of our rev-vdW-DF2 calculations of a fragment or a saddle in a layer of another, made after this rule was chosen, the mean rise was 0.52 eV, and 0.80 eV by this rule, whose mean error was 0.50 eV (77% of the rises' mean size). 40% of those layers were of O, CO, Cl or F, and 75% on pure metals. A full layer can jam, since a step's products need their whole size in it, which can give a false lack of growth. Growth can be very sensitive to those sizes: making one residue 7% smaller cut one cycle's a hundredfold, and giving fragments that differ only in H their own sizes, in place of one, moved some onsets by over 200 K, in several functionals alike. The model also assumes that H crowds only H, that bare metal atoms crowd only each other, that a co-reactant's own O, N, halogen, Si, B, Al or Zn species crowd only each other (but for O beside a halide or oxide precursor), and that all the rest crowd each other. In DFT's layers those groups do crowd each other. The assumption stands in for a real layer's defects and for reactions on top of it, so the groups' amounts can add up to more than a real face holds. One further run has a single group. Where a layer was calculated in two cells, and its lone fragment binds more strongly in the wider one than in the narrower, that gain is left out, as is any smaller repulsion."}, "checks_against_measurements": ["This model missed our pass mark against published processes (70% of each outcome right, and temperatures within 50 K, better than guessing their median and 75% in order). So did an earlier version, whose cases guided its changes. It ran at its own doses, on flat faces, and is fitted to no case, but wasn't built blind to any. Growth counted, self-limited or not, at any temperature that the paper tried, unless one foreign solid stayed favoured. The figures are rev-vdW-DF2's. Its new cases are too few for a pass. Of 6 processes that grew the metal, it grew it in 3, but all of those are just old cases with one more dose. In 6 that grew an oxide or a nitride, it grew no metal, but nothing else either. For 7 precursors, its temperatures of decomposition were a mean 219 K from the published ones (42% of the absolute temperature; +162 K with its sign), or 120 K (23%; +40 K) if their carbon can become graphite, against 85 K for guessing their median. Many of the published ones are only upper bounds, and one is disputed. On the old cases, which are no test of the changes, it grew the metal in 19 of the 24 that did (RPBE in 4, and rev-vdW-DF2 in 2 if every adsorbate crowds every other), and wrongly in 3 of the 11 that didn't. It was off by 78 K (16%; +58 K) in 18 lowest reported temperatures of growth, against 47 K for guessing, and by 267 K (50%; +255 K) in 8 of decomposition, or 126 K (24%; +37 K) with graphite, against 86 K. Temperatures outside 50 to 650 °C count as those ends, and without graphite 9 of the 15 precursors didn't decompose below 650 °C. Most of the processes that grew the metal burn the ligands of Ru, Rh or Ir, and none confirms the model's growth from a chloride, or of a silicide or an aluminide.", "Against the tabulated enthalpies of 26 whole reactions of 12 precursors (halides, carbonyls and RuO₄), for each molecule of precursor, the mean absolute error was 1.57 eV (47% of the mean size) in rev-vdW-DF2, 1.59 (47%) in r²SCAN+rVV10, 1.94 (57%) in optB88-vdW and 1.76 (52%) in RPBE. Every one was too far uphill in every method, so the methods' spread doesn't show this error. VASP repeated three of them in all but RPBE, and was a further 0.05 to 0.36 eV uphill (2% to 13% of the error). In rev-vdW-DF2, 93 differences between them of over 0.3 eV (5.1 on average) were 15% off, and 95% had the right sign. So rev-vdW-DF2 missed our pass mark (0.5 eV and 15%). For 3 that burn two precursors' ligands, the mean absolute error was 5.53 eV (8.9% of the mean size) in rev-vdW-DF2, 4.46 (7.1%) in r²SCAN+rVV10, 5.67 (9.1%) in optB88-vdW and 4.88 (7.8%) in RPBE. So rev-vdW-DF2 missed our pass mark (the same).", "Against 15 barriers of small molecules on Ru, Rh, Ir and NiAl, derived from measurements (three are those of functionals that match molecular beams, one of them RPBE), the mean absolute error was 0.41 eV (46% of the mean size) in rev-vdW-DF2, 0.50 (55%) in r²SCAN+rVV10, 0.35 (39%) in optB88-vdW and 0.16 (18%) in RPBE. On average rev-vdW-DF2 put the 7 from the gas 0.56 eV (77%) too low, the 5 splittings on the surface 0.29 eV (31%) too low and the 3 recombinations 0.28 eV (22%) too high. In rev-vdW-DF2, 29 differences between them of over 0.2 eV (0.87 on average) were 58% off, and 86% had the right sign. So rev-vdW-DF2 missed our pass mark (0.2 eV and 25%, with differences under 50% off and 85% right in sign). RPBE met it. Trends between faces are barely tested. No measured case had a halogen, a precursor or a large ligand, or was on Mo or a silicide.", "Against 9 binding energies of H, O and small molecules on Ru, Rh and Ir, derived from measurements, the mean absolute error was 0.33 eV (29% of the mean size) in rev-vdW-DF2, 0.49 (43%) in r²SCAN+rVV10, 0.33 (29%) in optB88-vdW and 0.29 (25%) in RPBE. In rev-vdW-DF2, all of them were too strong. RPBE's error is mostly that of NH₃ and two alkanes, which it binds too weakly or not at all. In rev-vdW-DF2, 7 differences between them of over 0.2 eV (0.61 on average) were 25% off, and 100% had the right sign. So rev-vdW-DF2 missed our pass mark (0.2 eV and 25%, with differences under 50% off and 85% right in sign). Trends between faces are barely tested. No measured case had a halogen, a precursor or a large ligand, or was on Mo or a compound."], "this_network": {"fragments": 60, "steps": {"with a saddle": 81, "with no saddle on their lowest proposed path": 3, "with an estimated top": 4}, "layers": 12}, "how_steps_are_given": "Each functional's list is the reaction energy and the barrier (electronic, in eV), and log10 of the rate constant per second at 200, 300 and 400 °C. All are for the bare face, and count from reactants that lie apart, so crowding changes them. A rate is the constant times each reactant's coverage, and a landing's is for one site at its dose's pressure. The bonds and the prefactor are rev-vdW-DF2's, and the prefactor goes with the electronic barrier at 300 °C. The lists of fastest steps rank only scissions, chosen transfers and desorption, and not additions or most other reverse steps, which may be faster.", "cycle": {"simulation": "rev-vdW-DF2's at 650 °C", "outcome": "self-limited growth, with solid SiC favoured", "its last cycle's balance for each Mo atom, to two figures, without traces but with side reactions, which an endless supply of gas can make huge": "MoH2Cp2(g) + 2 SiH3CH3(g) → MoSi2(s) + 0.69 CpH(g) + 4.3 C2H2(g) + 5.6 H2(g)", "route": "One closed route along that cycle's net flows, for one unit of MoSi2. Others run beside it, so its net reaction needn't be the balance.", "net": {"reaction": "MoH2Cp2(g) + 2 SiH3CH3(g) → MoSi2(s) + 6 C2H2(g) + 6 H2(g)", "electronic energy, and free energy at 200, 300 and 400 °C with each gas at 1 bar, in eV": {"rev-vdW-DF2": [12.93, 5.9, 4.65, 3.38], "r²SCAN+rVV10": [13.93, 6.9, 5.64, 4.37], "optB88-vdW": [12.94, 5.91, 4.66, 3.38], "RPBE": [12.05, 5.03, 3.77, 2.5]}, "agreement": "The functionals agree on the sign at 300 °C, where they differ by up to 1.87 eV, or 40% of its mean size.", "by_other_methods": {"about": "Enthalpy at 298 K, partly from measurement. The gases and the solid's free atoms are in each method, in Gaussians, with rev-vdW-DF2's vibrations. The atoms condense by their elements' measured enthalpies of sublimation (CRC Handbook, 2000), and a compound forms from its elements in rev-vdW-DF2. It has no spin–orbit coupling, whose lowering of a heavy atom would put deposition further downhill. No rate or simulation uses it. Against the tabulated enthalpies of 12 reductions of gaseous halides and oxides by H₂, the mean absolute error was 0.46 eV (20% of the mean size) in ωB97M-V, 0.55 (23%) in ωB97M(2) and 0.35 (15%) in CCSD(T). So ωB97M-V missed our pass mark (0.5 eV and 15%). On the 26 reactions by which the slabs' methods were checked, the mean absolute error was 0.72 eV (21% of the mean size) in ωB97M-V, 0.85 (25%) in ωB97M(2) and 0.32 (9.4%) in CCSD(T). On the 3 that burn ligands, the mean absolute error was 1.68 eV (2.7% of the mean size) in ωB97M-V, 1.68 (2.7%) in ωB97M(2) and 0.32 (2.1%) in CCSD(T) (on the 1 that gave a value). No scored case had Rh or Ir.", "enthalpy_at_25_°C_eV": {"CCSD(T)": 10.64, "ωB97M-V": 11.17, "ωB97M(2)": 11.52}}}, "doses": [{"dose": "MoH2Cp2", "sum": "MoH2Cp2(g) → Mo(cyclo[CCHCHCHCH])* + 5/2 C2H2(g) + 3/2 H2(g)", "steps": [{"step": "MoH2Cp2(g) → MoH2Cp2*", "rev-vdW-DF2": [-1.34, 0.0, 3.7, 3.7, 3.7], "r²SCAN+rVV10": [-1.46, 0.0, 3.7, 3.7, 3.7], "optB88-vdW": [-1.41, 0.0, 3.7, 3.7, 3.7], "RPBE": [-0.1, 0.0, -0.4, -0.4, -0.3]}, {"step": "MoH2Cp2* → MoHCp2* + H*", "rev-vdW-DF2": [-0.91, 0.37, 9.5, 10.1, 10.6], "r²SCAN+rVV10": [-1.05, 0.4, 9.2, 9.9, 10.3], "optB88-vdW": [-0.89, 0.42, 9.0, 9.7, 10.2], "RPBE": [-0.46, 0.55, 7.6, 8.5, 9.2], "bonds_at_the_saddle": "Mo–H 2.12 Å", "log10_prefactor": 13.4}, {"step": "MoHCp2* → MoCp2* + H*", "rev-vdW-DF2": [-0.37, 0.35, 10.4, 11.0, 11.5], "r²SCAN+rVV10": [-0.46, 0.35, 10.4, 11.0, 11.4], "optB88-vdW": [-0.42, 0.36, 10.3, 11.0, 11.4], "RPBE": [-0.48, 0.31, 10.8, 11.4, 11.8], "bonds_at_the_saddle": "Mo–H 2.54 Å", "log10_prefactor": 14.1}, {"step": "MoCp2* → Mo(Cp)* + (Cp)*", "rev-vdW-DF2": [-1.89, 0.35, 9.7, 10.3, 10.8], "r²SCAN+rVV10": [-1.99, 0.41, 9.1, 9.8, 10.3], "optB88-vdW": [-1.82, 0.35, 9.7, 10.4, 10.8], "RPBE": [-2.09, 0.25, 10.8, 11.2, 11.5], "bonds_at_the_saddle": "Mo–C 2.69 Å", "log10_prefactor": 13.4}, {"step": "Mo(Cp)* → Mo(cyclo[CCHCHCHCH])* + H*", "rev-vdW-DF2": [0.13, 2.1, -8.1, -4.4, -1.9], "r²SCAN+rVV10": [0.09, 2.23, -9.4, -5.6, -2.8], "optB88-vdW": [0.12, 2.16, -8.7, -5.0, -2.3], "RPBE": [0.18, 2.22, -9.4, -5.5, -2.8], "bonds_at_the_saddle": "C–H 1.75 Å", "log10_prefactor": 14.0}, {"step": "(Cp)* → cyclo[CCHCHCHCH]* + H*", "rev-vdW-DF2": [-0.09, 1.48, -0.1, 2.4, 4.2], "r²SCAN+rVV10": [-0.15, 1.57, -1.1, 1.6, 3.5], "optB88-vdW": [-0.03, 1.52, -0.5, 2.1, 3.9], "RPBE": [0.04, 1.42, 0.5, 2.9, 4.6], "bonds_at_the_saddle": "C–H 1.54 Å", "log10_prefactor": 15.5}, {"step": "cyclo[CCHCHCHCH]* → CHCHCHCHC*", "rev-vdW-DF2": [-0.31, 0.82, 4.7, 6.1, 7.2], "r²SCAN+rVV10": [-0.44, 0.77, 5.2, 6.6, 7.5], "optB88-vdW": [-0.37, 0.81, 4.8, 6.2, 7.2], "RPBE": [-0.12, 0.84, 4.5, 5.9, 7.0], "bonds_at_the_saddle": "C–C 2.12 Å", "log10_prefactor": 13.4}, {"step": "CHCHCHCHC* → CHCHCHCH* + C*", "rev-vdW-DF2": [1.33, 2.41, -11.2, -6.8, -3.6], "r²SCAN+rVV10": [1.43, 2.61, -13.4, -8.5, -5.1], "optB88-vdW": [1.28, 2.3, -10.0, -5.8, -2.8], "RPBE": [1.16, 2.25, -9.6, -5.4, -2.4], "bonds_at_the_saddle": "C–C 2.89 Å", "log10_prefactor": 14.4}, {"step": "CHCHCHCH* → CHCHCHC* + H*", "rev-vdW-DF2": [-0.33, 0.84, 5.6, 7.0, 7.9], "r²SCAN+rVV10": [-0.37, 0.98, 4.1, 5.8, 6.9], "optB88-vdW": [-0.36, 0.86, 5.4, 6.8, 7.8], "RPBE": [-0.28, 0.81, 6.0, 7.3, 8.2], "bonds_at_the_saddle": "C–H 1.52 Å", "log10_prefactor": 14.4}, {"step": "CHCHCHC* → CHCHCH* + C*", "rev-vdW-DF2": [1.12, 1.88, -6.5, -3.1, -0.7], "r²SCAN+rVV10": [1.16, 1.95, -7.2, -3.6, -1.1], "optB88-vdW": [1.08, 1.92, -6.8, -3.4, -0.9], "RPBE": [1.09, 1.98, -7.5, -3.9, -1.4], "bonds_at_the_saddle": "C–C 2.07 Å", "log10_prefactor": 13.5}, {"step": "CHCHCH* → C2H2* + CH*", "rev-vdW-DF2": [-0.21, 1.11, 1.6, 3.6, 5.0], "r²SCAN+rVV10": [-0.33, 1.17, 1.0, 3.1, 4.5], "optB88-vdW": [-0.18, 1.17, 1.0, 3.1, 4.6], "RPBE": [0.01, 1.26, 0.1, 2.3, 3.9], "bonds_at_the_saddle": "C–C 1.83 Å", "log10_prefactor": 13.4}, {"step": "CH* + C* → CHC*", "rev-vdW-DF2": [-0.61, 1.48, -2.4, 0.4, 2.3], "r²SCAN+rVV10": [-0.64, 1.64, -4.1, -1.1, 1.1], "optB88-vdW": [-0.55, 1.5, -2.6, 0.1, 2.1], "RPBE": [-0.65, 1.5, -2.6, 0.1, 2.1], "bonds_at_the_saddle": "C–C 1.85 Å", "log10_prefactor": 13.3}, {"step": "2 C* → C2*", "times": "1/2", "rev-vdW-DF2": [-0.5, 1.51, -2.4, 0.4, 2.3], "r²SCAN+rVV10": [-0.55, 1.57, -3.0, -0.2, 1.9], "optB88-vdW": [-0.42, 1.55, -2.9, 0.0, 2.0], "RPBE": [-0.57, 1.51, -2.4, 0.3, 2.3], "bonds_at_the_saddle": "C–C 1.92 Å", "log10_prefactor": 13.6}, {"step": "C2* + H* → CHC*", "times": "1/2", "rev-vdW-DF2": [-1.06, 1.01, 2.7, 4.5, 5.7], "r²SCAN+rVV10": [-1.11, 1.16, 1.0, 3.1, 4.6], "optB88-vdW": [-1.02, 1.01, 2.6, 4.5, 5.7], "RPBE": [-1.02, 1.08, 1.9, 3.8, 5.2], "bonds_at_the_saddle": "C–H 1.87 Å", "log10_prefactor": 13.3}, {"step": "CHC* + H* → C2H2*", "times": "3/2", "rev-vdW-DF2": [0.24, 1.21, 0.7, 2.9, 4.5], "r²SCAN+rVV10": [0.24, 1.29, -0.1, 2.3, 3.9], "optB88-vdW": [0.28, 1.27, 0.1, 2.4, 4.1], "RPBE": [0.26, 1.24, 0.5, 2.7, 4.3], "bonds_at_the_saddle": "C–H 1.77 Å", "log10_prefactor": 13.6}, {"step": "C2H2* → C2H2(g)", "times": "5/2", "rev-vdW-DF2": [2.32, 2.32, -6.7, -2.5, 0.4], "r²SCAN+rVV10": [2.58, 2.58, -9.5, -4.8, -1.5], "optB88-vdW": [2.24, 2.24, -5.8, -1.8, 1.1], "RPBE": [1.64, 1.64, 0.5, 3.5, 5.5], "log10_prefactor": 17.9}, {"step": "2 H* → H2*", "times": "3/2", "rev-vdW-DF2": [0.98, 1.68, -3.9, -0.9, 1.2], "r²SCAN+rVV10": [1.19, 1.86, -5.8, -2.5, -0.1], "optB88-vdW": [1.0, 1.76, -4.7, -1.6, 0.6], "RPBE": [0.97, 1.75, -4.6, -1.5, 0.7], "bonds_at_the_saddle": "H–H 0.95 Å", "log10_prefactor": 13.8}, {"step": "H2* → H2(g)", "times": "3/2", "rev-vdW-DF2": [0.06, 0.06, 11.5, 11.4, 11.4], "r²SCAN+rVV10": [0.06, 0.06, 11.5, 11.5, 11.4], "optB88-vdW": [0.08, 0.08, 11.3, 11.3, 11.2], "RPBE": [-0.02, 0.0, 12.3, 12.1, 12.0], "log10_prefactor": 12.0}]}, {"dose": "SiH3CH3", "sum": "Mo(cyclo[CCHCHCHCH])* + 2 SiH3CH3(g) → MoSi2(s) + 7/2 C2H2(g) + 9/2 H2(g)", "steps": [{"step": "Mo(cyclo[CCHCHCHCH])* → Mo* + cyclo[CCHCHCHCH]*", "rev-vdW-DF2": [2.08, 3.1, -18.3, -12.6, -8.6], "r²SCAN+rVV10": [2.21, 3.34, -20.9, -14.7, -10.4], "optB88-vdW": [2.04, 2.93, -16.5, -11.1, -7.3], "RPBE": [2.17, 2.85, -15.6, -10.4, -6.7], "bonds_at_the_saddle": "Mo–C 3.40 Å", "log10_prefactor": 14.7}, {"step": "cyclo[CCHCHCHCH]* → CHCHCHCHC*", "values": "as above"}, {"step": "CHCHCHCHC* → CHCHCHCH* + C*", "values": "as above"}, {"step": "CHCHCHCH* → CHCHCHC* + H*", "values": "as above"}, {"step": "CHCHCHC* → CHCHCH* + C*", "values": "as above"}, {"step": "SiH3CH3(g) → SiH3CH3*", "times": "2", "rev-vdW-DF2": [-0.32, 0.0, 5.1, 5.0, 5.0], "r²SCAN+rVV10": [-0.32, 0.0, 5.1, 5.0, 5.0], "optB88-vdW": [-0.38, 0.0, 5.1, 5.0, 5.0], "RPBE": [0.14, 0.14, 1.5, 1.9, 2.3]}, {"step": "CHCHCH* → C2H2* + CH*", "values": "as above"}, {"step": "SiH3CH3* → SiH2CH3* + H*", "times": "2", "rev-vdW-DF2": [-1.07, 0.37, 8.4, 8.9, 9.3], "r²SCAN+rVV10": [-1.24, 0.36, 8.4, 9.0, 9.3], "optB88-vdW": [-1.06, 0.45, 7.5, 8.2, 8.7], "RPBE": [-1.1, 0.51, 6.9, 7.7, 8.3], "bonds_at_the_saddle": "Si–H 1.69 Å", "log10_prefactor": 12.2}, {"step": "SiH2CH3* → SiHCH3* + H*", "times": "2", "rev-vdW-DF2": [-0.33, 0.26, 8.9, 9.3, 9.6], "r²SCAN+rVV10": [-0.43, 0.24, 9.1, 9.5, 9.7], "optB88-vdW": [-0.26, 0.38, 7.6, 8.2, 8.7], "RPBE": [-0.14, 0.48, 6.6, 7.4, 8.0], "bonds_at_the_saddle": "Si–H 1.82 Å", "log10_prefactor": 11.6}, {"step": "SiHCH3* → SiCH3* + H*", "times": "2", "rev-vdW-DF2": [-0.26, 0.63, 6.6, 7.7, 8.5], "r²SCAN+rVV10": [-0.34, 0.66, 6.2, 7.4, 8.2], "optB88-vdW": [-0.17, 0.65, 6.3, 7.4, 8.3], "RPBE": [-0.31, 0.59, 7.0, 8.0, 8.8], "bonds_at_the_saddle": "Si–H 2.39 Å", "log10_prefactor": 13.2}, {"step": "SiCH3* → CH3* + Si*", "times": "2", "rev-vdW-DF2": [-0.4, 1.03, 2.2, 4.1, 5.4], "r²SCAN+rVV10": [-0.34, 1.13, 1.1, 3.1, 4.6], "optB88-vdW": [-0.42, 1.04, 2.1, 3.9, 5.3], "RPBE": [-0.43, 1.05, 2.0, 3.9, 5.2], "bonds_at_the_saddle": "C–Si 2.12 Å", "log10_prefactor": 13.1}, {"step": "CH3* → CH2* + H*", "times": "2", "rev-vdW-DF2": [0.45, 1.49, -2.2, 0.3, 2.1], "r²SCAN+rVV10": [0.42, 1.53, -2.6, 0.0, 1.8], "optB88-vdW": [0.46, 1.57, -3.0, -0.4, 1.5], "RPBE": [0.61, 1.73, -4.8, -1.8, 0.3], "bonds_at_the_saddle": "C–H 1.71 Å", "log10_prefactor": 13.4}, {"step": "CH2* → CH* + H*", "times": "2", "rev-vdW-DF2": [-0.31, 0.72, 6.7, 7.8, 8.6], "r²SCAN+rVV10": [-0.36, 0.83, 5.5, 6.9, 7.8], "optB88-vdW": [-0.34, 0.77, 6.1, 7.3, 8.2], "RPBE": [-0.26, 0.82, 5.7, 7.0, 7.9], "bonds_at_the_saddle": "C–H 1.66 Å", "log10_prefactor": 14.1}, {"step": "2 CH* → C2H2*", "times": "1/2", "rev-vdW-DF2": [0.58, 1.67, -4.5, -1.4, 0.7], "r²SCAN+rVV10": [0.62, 1.81, -6.1, -2.7, -0.4], "optB88-vdW": [0.63, 1.7, -4.9, -1.7, 0.5], "RPBE": [0.54, 1.67, -4.5, -1.4, 0.7], "bonds_at_the_saddle": "C–C 2.24 Å", "log10_prefactor": 13.2}, {"step": "CH* + C* → CHC*", "times": "2", "values": "as above"}, {"step": "CHC* + H* → C2H2*", "times": "2", "values": "as above"}, {"step": "C2H2* → C2H2(g)", "times": "7/2", "values": "as above"}, {"step": "2 H* → H2*", "times": "9/2", "values": "as above"}, {"step": "H2* → H2(g)", "times": "9/2", "values": "as above"}, {"step": "Mo* → Mo(s)", "reaction_energy_eV": {"rev-vdW-DF2": -0.7, "r²SCAN+rVV10": -0.64, "optB88-vdW": -0.71, "RPBE": -0.48}}, {"step": "1/2 Mo(s) + Si* → 1/2 MoSi2(s)", "times": "2", "reaction_energy_eV": {"rev-vdW-DF2": -0.72, "r²SCAN+rVV10": -0.85, "optB88-vdW": -0.66, "RPBE": -0.72}}]}]}, "competing_reactions": {"fastest_steps_of_each_reactant_and_ligand": {"MoH2Cp2*": [{"step": "MoH2Cp2* → MoHCp2* + H*", "values": "as above"}, {"step": "MoH2Cp2* → MoH2Cp2(g)", "rev-vdW-DF2": [1.34, 1.34, 3.9, 6.2, 7.8], "r²SCAN+rVV10": [1.46, 1.46, 2.6, 5.2, 6.9], "optB88-vdW": [1.41, 1.41, 3.2, 5.6, 7.3], "RPBE": [0.1, 0.1, 13.0, 13.1, 13.1], "log10_prefactor": 18.0}, {"step": "MoH2Cp2* + H* → MoHCp2* + H2*", "rev-vdW-DF2": [0.07, 0.94, 3.1, 4.8, 5.9], "r²SCAN+rVV10": [0.14, 1.11, 1.4, 3.3, 4.7], "optB88-vdW": [0.11, 0.96, 2.9, 4.6, 5.8], "RPBE": [0.51, 1.01, 2.4, 4.2, 5.4], "bonds_at_the_saddle": "Mo–H 2.13 Å, H–H 0.92 Å", "log10_prefactor": 13.1}], "SiH3CH3*": [{"step": "SiH3CH3* → SiH3CH3(g)", "rev-vdW-DF2": [0.32, 0.32, 11.8, 12.2, 12.4], "r²SCAN+rVV10": [0.32, 0.32, 11.8, 12.2, 12.4], "optB88-vdW": [0.38, 0.38, 11.1, 11.6, 12.0], "RPBE": [-0.14, 0.0, 13.0, 13.1, 13.1], "log10_prefactor": 15.0}, {"step": "SiH3CH3* → SiH2CH3* + H*", "values": "as above"}, {"step": "SiH3CH3* → SiH3* + CH3*", "rev-vdW-DF2": [-1.09, 1.24, -1.8, 0.4, 2.0], "r²SCAN+rVV10": [-1.25, 1.25, -1.9, 0.4, 2.0], "optB88-vdW": [-1.08, 1.35, -2.9, -0.5, 1.2], "RPBE": [-1.08, 1.48, -4.3, -1.6, 0.3], "bonds_at_the_saddle": "C–Si 2.22 Å", "log10_prefactor": 11.4}], "(Cp)*": [{"step": "(Cp)* → cyclo[CCHCHCHCH]* + H*", "values": "as above"}]}, "the_precursor_alone": {"about": "One dose and purge of the precursor on the clean face at 400 °C, in rev-vdW-DF2's simulation.", "gases_given_off_less_taken_up_per_nm2": {"MoH2Cp2(g)": -3.2, "CpH(g)": 3.2, "H2(g)": 1.7}, "left_on_each_nm2": {"Mo(Cp)*": 2.9, "Mo(cyclo[CCHCHCHCH])*": 0.28, "H*": 0.14}, "one_of_its_routes": "MoH2Cp2(g) → Mo(Cp)* + CpH(g) + 1/2 H2(g)", "steps": [{"step": "MoH2Cp2(g) → MoH2Cp2*", "values": "as above"}, {"step": "MoH2Cp2* → MoHCp2* + H*", "values": "as above"}, {"step": "MoHCp2* → MoCp2* + H*", "values": "as above"}, {"step": "MoCp2* → Mo(Cp)* + (Cp)*", "values": "as above"}, {"step": "(Cp)* + H* → CpH*", "rev-vdW-DF2": [-0.27, 0.92, 4.2, 5.9, 7.1], "r²SCAN+rVV10": [-0.23, 1.03, 3.1, 5.0, 6.3], "optB88-vdW": [-0.24, 0.97, 3.8, 5.5, 6.7], "RPBE": [-0.26, 0.83, 5.2, 6.7, 7.8], "bonds_at_the_saddle": "C–H 1.63 Å", "log10_prefactor": 14.0}, {"step": "CpH* → CpH(g)", "rev-vdW-DF2": [1.83, 1.83, -0.4, 2.9, 5.1], "r²SCAN+rVV10": [1.97, 1.97, -1.8, 1.7, 4.1], "optB88-vdW": [1.85, 1.85, -0.6, 2.7, 5.0], "RPBE": [0.84, 0.84, 10.2, 11.6, 12.5], "log10_prefactor": 19.0}, {"step": "2 H* → H2*", "times": "1/2", "values": "as above"}, {"step": "H2* → H2(g)", "times": "1/2", "values": "as above"}]}, "by_thermodynamics": {"about": "Each reactant's most favourable overall reaction by itself or with the film, whatever its rate, among the calculated solids and this network's gases, by rev-vdW-DF2's free energy at 300 °C.", "MoH2Cp2": {"reaction": "2 MoSi2(s) + MoH2Cp2(g) → 3 MoC(s) + 4 SiC(s) + 3 CH4(g)", "electronic energy, and free energy at 200, 300 and 400 °C with each gas at 1 bar, in eV": {"rev-vdW-DF2": [-5.44, -6.57, -6.76, -6.95], "r²SCAN+rVV10": [-5.77, -6.89, -7.08, -7.28], "optB88-vdW": [-6.06, -7.18, -7.37, -7.57], "RPBE": [-3.39, -4.51, -4.71, -4.9]}, "agreement": "The functionals agree on the sign at 300 °C, where they differ by up to 2.66 eV, or 41% of its mean size."}, "SiH3CH3": {"reaction": "SiH3CH3(g) → SiC(s) + 3 H2(g)", "electronic energy, and free energy at 200, 300 and 400 °C with each gas at 1 bar, in eV": {"rev-vdW-DF2": [-0.01, -1.2, -1.38, -1.57], "r²SCAN+rVV10": [0.08, -1.11, -1.29, -1.48], "optB88-vdW": [0.03, -1.17, -1.35, -1.53], "RPBE": [0.6, -0.59, -0.77, -0.96]}, "agreement": "The functionals agree on the sign at 300 °C, where they differ by up to 0.61 eV, or 51% of its mean size."}}, "decomposition_in_the_gas": {"method": "Single points in Gaussian bases in our DFT code, on PBE0-D3(BJ) structures, for the single steps that a search with the learned potential OrbMol-v2 found likeliest. Saddles have transition-state theory's rates, and bonds that break without one a ceiling, from rejoining at every collision. The rates are for 10 Pa of the vapour in 100 Pa of N2, and are forward ones alone, so less is lost where the products rejoin. Surfaces, chains and routes of several steps aren't counted, and can be far faster. Against 5 measured rates of silanes' and aluminium alkyls' eliminations at high pressure, the rates were off by a mean factor of 18.1 in ωB97M-V, 19.8 in PBE0-D3(BJ) and 86.0 in r²SCAN-D4. As free-energy barriers, in ωB97M-V, 8 differences between them of over 0.2 eV (0.68 on average) were 29% off, and 100% had the right sign. So ωB97M-V missed our pass mark (tenfold, with differences under 50% off and 85% right in sign). No transition metal's rate was checked, nor the slowing at low pressure. These rates aren't in the simulation.", "MoH2Cp2": {"fastest_at_400_°C": "MoH2Cp2 → MoCp2 + H2", "doubts": ["Some of these results are doubtful; see the notes after them."], "log10 of a ceiling on the calculated channels' forward rate per second at 200, 300 and 400 °C": {"ωB97M-V": [-1.3, 1.6, 3.7], "PBE0-D3(BJ)": [-1.9, 1.2, 3.3], "r²SCAN-D4": [-2.4, 0.8, 3.0], "ωB97M(2)": [-4.0, -0.6, 1.8]}, "notes_on_the_results": {"doubts": ["The fastest channel, MoH2Cp2 → MoCp2 + H2, needs a change of spin, so its real rate may be lower by many powers of ten.", "CCSD(T)'s barrier of MoH2Cp2 → MoCp2 + H2 isn't given, as its restricted orbitals can't hold opposed spins."]}}, "SiH3CH3": {"fastest_at_400_°C": "SiH3CH3 → SiHCH3 + H2", "doubts": ["This molecule is one of the check's. At 915 °C and high pressure, ωB97M-V's rate for single molecules is 1.8 times too slow."], "log10 of the calculated channels' forward rate per second at 200, 300 and 400 °C": {"ωB97M-V": [-14.1, -9.2, -5.7], "PBE0-D3(BJ)": [-12.9, -8.2, -4.9], "r²SCAN-D4": [-12.6, -7.9, -4.7], "ωB97M(2)": [-15.1, -10.0, -6.4], "CCSD(T)": [-14.6, -9.5, -6.0]}}}}, "simulated_growth": {"about": "Simulated every 25 °C. Growth is the metal's atoms a nm² in the last cycle, and counts from 0.15. It's unlimited, as in chemical vapour deposition, if it's over 30 or if a dose of the precursor by itself still deposits over a quarter as much after 200 to 1,900 s of it, on the shared steps, which lack any traps or routes that this cycle's add. That deposit may then still be changing, by tenfold or more. What one reactant deposits otherwise is named at about that share, and etching is a net loss of the metal. Such rates assume an endless supply of gas. Self-limited growth needn't be saturated, since the cycle may clear the residues that stop a reactant by itself. A window is where growth is self-limited, the metal's share of the deposit is within 9 at.% of the film's, the precursor doesn't go on depositing with its residues, and no foreign solid is named. One is named only if it's favoured at the end of every dose (in unlimited growth, of the precursor's), among the elements and the incomplete set of compounds, nearly all binary, that were calculated. The face also has to hold over one atom a nm² of each of its foreign elements, even if only in whole ligands, so a solid may be favoured within a window too. Of several, the one that gains most for each of its atoms is named, though another may be more stable. All four functionals put every checked deposition from a halide, a carbonyl or RuO4 too far uphill, by about half of its enthalpy's mean size, so a lack of growth, or etching, may be false even where they agree.", "doubt": "Any metal from the precursor by itself grows at this compound face's rates, though it would soon cover the face, so such growth may be false. The precursor's carbon has no sink in the model's main runs, so any that stays shuts the face, and limits the growth by assumption. A lack of deposition by the precursor alone, or a window's upper end, is therefore no sign that it's stable. In the other limit, if its carbon can also become graphite with no barrier, which may be too easy, the precursor alone still stops up to 650 °C in rev-vdW-DF2. Other residues, or fragments that don't reach bare C, can still shut the face, so that is no sign of stability either. Near or below the simulated amounts of Si*, DFT's layers rebuild the face or react, so their saturation is unsure, and a real face may go on reacting.", "rev-vdW-DF2": {"outcomes": {"50 to 100 °C": "no growth of MoSi2", "125 °C": "no growth of MoSi2, with solid C favoured", "150 °C": "no growth of MoSi2, with solid SiC favoured", "175 to 300 °C": "no growth of MoSi2, with solid C favoured", "325 to 625 °C": "no growth of MoSi2, with solid SiC favoured", "650 °C": "self-limited growth, with solid SiC favoured"}, "°C": [100, 150, 200, 250, 300, 350, 400], "Mo in a cycle": [0, 0, 0, 0, 0, 0, 0], "Si in a cycle": [0, 0, 0, 0, 0, 0, 0], "Mo from the precursor alone, with no sink for its carbon": [0, 0, 0, 0, 0, 0, 0], "Mo from the precursor alone, if its residues can form solids, and its carbon graphite, with no barrier": [0, 0, 0, 0, 0, 0, 0], "C left in broken ligands by its first dose": [8.3, 2.8, 0.47, 0.051, 0.022, 0.15, 1.5], "at_400_°C_where_the_cycles_give_no_growth": {"left_on_each_nm2": {"Si*": 17, "Mo(cyclo[CCHCHCHCH])*": 3.2}, "most_limiting_step": "The face is still slowly filling with C, of which the doses remove less than they bring."}}, "r²SCAN+rVV10": {"outcomes": {"50 to 150 °C": "no growth of MoSi2", "175 to 650 °C": "no growth of MoSi2, with solid SiC favoured"}, "°C": [100, 150, 200, 250, 300, 350, 400], "Mo in a cycle": [0, 0, 0, 0, 0, 0, 0], "Si in a cycle": [0, 0.0057, 0, 0, 0, 0, 0], "Mo from the precursor alone, with no sink for its carbon": [0, 0, 0, 0, 0, 0, 0], "Mo from the precursor alone, if its residues can form solids, and its carbon graphite, with no barrier": [0, 0, 0, 0, 0, 0, 0], "C left in broken ligands by its first dose": [11, 4.5, 1.0, 0.14, 0.017, 0.026, 0.23], "at_400_°C_where_the_cycles_give_no_growth": {"left_on_each_nm2": {"Si*": 17, "Mo(cyclo[CCHCHCHCH])*": 3.1, "Mo(Cp)*": 0.17}}}, "optB88-vdW": {"outcomes": {"50 to 100 °C": "no growth of MoSi2", "125 to 200 °C": "no growth of MoSi2, with solid SiC favoured", "225 to 300 °C": "no growth of MoSi2, with solid C favoured", "325 to 575 °C": "no growth of MoSi2, with solid SiC favoured", "600 °C": "self-limited growth, with solid SiC favoured", "625 to 650 °C": "self-limited growth, with solid SiC favoured; the precursor by itself deposits more if its residues can form MoC"}, "°C": [100, 150, 200, 250, 300, 350, 400], "Mo in a cycle": [0, 0, 0, 0, 0, 0, 0], "Si in a cycle": [0, 0, 0, 0, 0, 0, 0], "Mo from the precursor alone, with no sink for its carbon": [0, 0, 0, 0, 0, 0, 0], "Mo from the precursor alone, if its residues can form solids, and its carbon graphite, with no barrier": [0, 0, 0, 0, 0, 0, 0], "C left in broken ligands by its first dose": [8.4, 3.2, 0.57, 0.034, 0.0064, 0.059, 0.6], "at_400_°C_where_the_cycles_give_no_growth": {"left_on_each_nm2": {"Si*": 17, "Mo(cyclo[CCHCHCHCH])*": 3.2}, "most_limiting_step": "Mo(cyclo[CCHCHCHCH])* → Mo* + cyclo[CCHCHCHCH]*, in the dose and purge of SiH3CH3. Its barrier on the bare face is 2.93 eV. Made ten times faster both ways, it raises the growth a few cycles later from 3.5e-06 to 3.5e-05, the most of 3 tried that pile up no residue. Over the last 20 of 200 more cycles the mean growth is 3.5e-05 with that haste, and 3.5e-06 without. It makes a bare adatom, which real growth may not need."}}, "RPBE": {"outcomes": {"50 to 250 °C": "no growth of MoSi2", "275 to 300 °C": "no growth of MoSi2, with solid C favoured", "325 to 400 °C": "no growth of MoSi2", "425 to 550 °C": "no growth of MoSi2, with solid SiC favoured", "575 to 650 °C": "no growth of MoSi2"}, "°C": [100, 150, 200, 250, 300, 350, 400], "Mo in a cycle": [0, 0, 0, 0, 0, 0, 0], "Si in a cycle": [0, 0, 0, 0, 0, 0, 0], "Mo from the precursor alone, with no sink for its carbon": [0, 0, 0, 0, 0, 0, 0], "Mo from the precursor alone, if its residues can form solids, and its carbon graphite, with no barrier": [0, 0, 0, 0, 0, 0, 0], "C left in broken ligands by its first dose": [0, 0, 0, 0, 0, 0, 0.0072], "at_400_°C_where_the_cycles_give_no_growth": {"left_on_each_nm2": {"Si*": 7.0, "Mo(cyclo[CCHCHCHCH])*": 0.11, "H*": 0.069}, "most_limiting_step": "The face is still slowly filling with C, of which the doses remove less than they bring."}}, "rev-vdW-DF2, if every adsorbate crowds every other": {"50 to 125 °C": "no growth of MoSi2", "150 to 625 °C": "no growth of MoSi2, with solid SiC favoured", "650 °C": "no growth of MoSi2"}}, "one_simulated_cycle": {"about": "Cycle 5 of rev-vdW-DF2's simulation at 650 °C, on each nm². Only the largest amounts are given.", "doses": [{"dose": "MoH2Cp2", "gases_given_off_less_taken_up": {"C2H2(g)": 0.51, "H2(g)": 0.34, "MoH2Cp2(g)": -0.32, "CpH(g)": 0.21}, "left_after_its_purge": {"Si*": 17, "Mo(cyclo[CCHCHCHCH])*": 3.1}, "change_in_solids": {"MoSi2(s)": 0.1}}, {"dose": "SiH3CH3", "gases_given_off_less_taken_up": {"H2(g)": 1.4, "C2H2(g)": 0.85, "SiH3CH3(g)": -0.64, "CpH(g)": 0.011}, "left_after_its_purge": {"Si*": 17, "Mo(cyclo[CCHCHCHCH])*": 2.9}, "change_in_solids": {"MoSi2(s)": 0.21}}]}, "simulated_window_up_to_400_°C": {"rev-vdW-DF2": "none", "r²SCAN+rVV10": "none", "optB88-vdW": "none", "RPBE": "none", "agreement": "No functional has one.", "rev-vdW-DF2, if every adsorbate crowds every other": "none"}}